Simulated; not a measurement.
{"formula": "Li3PaBr8", "space_group": "R-3m", "property": "spin–orbit splittings at the band edges", "method": {"name": "r²SCAN with spin–orbit coupling", "program": "dft", "known_error": "In our tests on 11 semiconductors with no atom heavier than tellurium, r²SCAN's split-off energies were typically 5% under the measured ones (in Carrier and Wei, arXiv:cond-mat/0403409), while its gaps are usually too narrow, and its spin splittings have had only one test against measurement (Sakano et al., arXiv:1205.3005)."}, "notes": ["The bands, and so the gap, were made self-consistent with spin–orbit coupling, with no atom moved.", "The crystal has an inversion, which with time reversal keeps every level twofold, so no band's spins are split.", "Coordinates of k are in the reciprocal axes of the conventional cell.", "The remaining notes are on the crystal's structure and ground state.", "Few compounds of Pa have been made, so a missing competing phase is likelier than usual.", "Where empty 5f levels set the gap, that in r²SCAN+rVV10 can be far narrower than a hybrid functional's, and we haven't tested it against measurement.", "With spin–orbit coupling a gap in r²SCAN+rVV10 is usually too narrow, so it needn't be nearer the real one than the gap without."], "structure": {"cell": {"a": 7.91, "c": 18.634}, "sites": [["Li", "9d", 0.5, 0, 0.5], ["Pa", "3b", 0, 0, 0.5], ["Br", "6c", 0, 0, 0.2323], ["Br", "18h", 0.1594, 0.8406, 0.5862]], "relaxed_in": "r²SCAN+rVV10", "starting_structure": "a calculated one from the Alexandria database"}, "values": {"r²SCAN_gap_without_the_coupling_eV": 1.42, "r²SCAN_gap_with_the_coupling_eV": 1.23, "valence_top_at": "near k = (0.12, 0.12, 0)", "conduction_bottom_at": "zone-boundary point k = (0, 0, 1.5)", "valence_spin_splitting_meV": 0, "valence_spin_splitting_coefficient_α_eV_Å": 0, "conduction_spin_splitting_meV": 0, "conduction_spin_splitting_coefficient_α_eV_Å": 0}, "ground_state": {"method": "r²SCAN+rVV10", "program": "dft", "energy_above_hull_meV_per_atom": 50, "magnetic_order": "none"}, "notes_on_the_results": {"notes": ["Without the coupling, neither edge is a threefold level that lies clear of the other bands, so no split-off energy is given."]}, "run_times": {"this_property": ["r²SCAN single point, 2 runs (12 atoms): 13 s (3×3×3 k-mesh) and 13 s (5×5×5 k-mesh) on 4 vCPUs (Intel Xeon).", "r²SCAN single point with band energies, 2 runs (12 atoms, 3×3×3 k-mesh): 15 s (bands at 40 k-points) and 15 s (bands at 13 k-points) on 4 vCPUs (Intel Xeon).", "r²SCAN+SOC single point with band energies (12 atoms, 3×3×3 k-mesh, with a search for the band edges over many further k-points): 10 s on 16 vCPUs (Intel Xeon).", "Together these used 6.4 vCPU-minutes."]}}